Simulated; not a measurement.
{"material": "amorphous Zr₆₃Zn₃₇ oxide", "family": "optical oxide films and glasses", "design": {"base": "Zr", "second": "Zn", "second_percent": 37, "third": null, "third_percent": 0, "fourth": null, "fourth_percent": 0}, "nominal_atomic_percent": {"O": 61.98, "Zn": 14.07, "Zr": 23.95}, "method": "One cell of this glass, which learned potentials quenched from the melt and DFT then relaxed. One cell's values scatter about the glass's. Springs kept the hot anions from pairing. So fast a quench leaves more disorder than a real glass has, and the composition may really crystallise or unmix. VASP then calculated the cells in r²SCAN+rVV10 at one k-point, without spin. A cell counts as relaxed if no force is over 0.15 eV/Å. A learned potential proposes how the ions follow a strain or a field, and directions in which it slides are pinned. That can leave one cell's modulus a fifth too high. The moduli are Voigt's averages, an upper bound. Neighbours are counted within 1.32 times the cation's usual distance to its three nearest anions, and their means are over the cations. The mean bond length averages each kind of bond's median. The formation energy is from the elements' crystals and molecules, whose runs had their own cutoff and k-meshes, with no correction. The electrons' responses are plain r²SCAN's. The spectrum is of independent electrons on a finer mesh, with the empty bands raised by HSE06's shift. Tauc's line is fitted where α is 30,000 to 200,000 per cm, and no gap is given where it ends well below the cells' lowest transitions. The index is at 633 nm, from ε∞ in a finite field, with that spectrum's dispersion.", "check_against_measurements": {"summary": "Against measurements on dense films and bulk glasses of oxides and oxynitrides, this method's mean error, and its root-mean-square error in a change, were: density 1% low and 5% (45 cases); Young's modulus 18% low and 21% (29 cases); index 1% high and 3% (34 cases); dielectric constant κ 3% low and 37% (76 cases); Tauc gap 13% low and 23% (31 cases, and 1 with no value). Over amorphous materials of all sorts, they were 1% high and 2% for 50 bond lengths, and 1% high and 13% for 53 coordination numbers. No formation energy or thermal conductivity was compared.", "properties": {"density": {"bar": "met", "least_change_taken_as_resolved": "12%"}, "Young's modulus": {"bar": "missed, with an error in a change of 21% (23% among films), against a bar of 11% and 64% for predicting no change", "least_change_taken_as_resolved": "26%"}, "refractive index": {"bar": "missed, with an error in a change of 4.1% among films, against a bar of 3.5% and 19% for predicting no change", "least_change_taken_as_resolved": "7%"}, "dielectric constant κ": {"bar": "missed, with an error in a change of 37% (45% among films), against a bar of 15% and 90% for predicting no change", "least_change_taken_as_resolved": "57%"}, "Tauc gap": {"bar": "missed, with an error in a change of 23%, against a bar of 9% and 39% for predicting no change", "least_change_taken_as_resolved": "26%"}, "mean bond length": {"bar": "missed, with an error in a change of 2.7% among films, against a bar of 2% and 22% for predicting no change", "least_change_taken_as_resolved": "4%"}, "mean coordination number": {"bar": "missed, with an error in a change of 13% (15% among films), against a bar of 10% and 69% for predicting no change", "least_change_taken_as_resolved": "17%"}}}, "known_limit": "In the comparison with measurements, five of nine films with much La or Zr had a calculated κ of 1.6 to 1.8 times the measured one, though two of LaLuO₃ had a third too little. So a rise in κ that comes from adding either may not be real.", "atoms_in_the_cell": {"O": 62, "Zn": 14, "Zr": 24}, "density_g_per_cm3": 5.572, "youngs_modulus_gpa": 129.236, "mean_coordination": 5.789, "mean_bond_length_angstrom": 2.082, "formation_energy_ev_per_atom": -3.074, "static_dielectric_constant": 20.168, "refractive_index": 2.136, "tauc_gap_ev": 5.006, "bulk_modulus_gpa": 128.116, "shear_modulus_gpa": 48.516, "electronic_dielectric_constant": 4.409, "hse06_gap_between_levels_at_gamma_ev": 4.949, "failures": [], "structure_from_the_learned_potential": {"cubic_cell_side_angstrom": 10.702, "positions_angstrom": {"O": [[0.909, 9.269, 6.124], [2.08, 10.144, 3.665], [2.081, 5.64, 0.842], [5.436, 4.059, 7.338], [5.58, 7.234, 10.507], [3.44, 3.037, 0.261], [10.672, 0.133, 1.11], [4.97, 10.121, 10.104], [8.527, 9.949, 10.395], [8.45, 4.368, 10.357], [8.374, 1.506, 4.916], [8.288, 10.428, 2.869], [0.211, 8.41, 0.262], [10.34, 7.526, 8.087], [2.928, 8.126, 1.346], [9.447, 10.583, 7.826], [1.894, 6.298, 3.556], [3.0, 3.682, 6.439], [3.154, 3.917, 3.134], [3.465, 10.131, 6.778], [6.548, 10.003, 7.936], [3.119, 0.316, 1.181], [8.207, 4.277, 5.185], [5.637, 10.635, 3.39], [3.497, 1.442, 4.805], [5.835, 4.004, 0.092], [0.101, 5.197, 9.591], [3.631, 1.667, 8.553], [8.479, 2.517, 1.982], [4.727, 5.648, 1.805], [0.347, 2.395, 3.675], [0.222, 8.549, 2.786], [10.24, 5.665, 2.319], [7.531, 5.275, 2.567], [0.74, 1.529, 6.216], [5.726, 2.968, 3.634], [6.743, 9.032, 1.358], [0.822, 2.542, 9.147], [6.405, 2.02, 9.115], [2.815, 7.794, 9.135], [7.419, 7.015, 5.314], [8.135, 9.532, 5.746], [4.911, 7.169, 7.349], [8.323, 7.729, 2.952], [0.613, 3.368, 1.242], [1.403, 10.364, 9.127], [5.868, 1.492, 6.208], [10.205, 7.155, 5.275], [10.582, 4.673, 4.564], [5.991, 1.726, 1.388], [5.607, 7.6, 3.227], [3.39, 4.969, 9.103], [7.598, 7.746, 8.58], [8.49, 5.218, 7.966], [8.658, 2.518, 7.249], [5.639, 9.193, 5.473], [8.36, 7.263, 0.416], [9.13, 1.934, 9.936], [4.581, 5.261, 5.132], [0.1, 4.101, 7.033], [3.345, 8.161, 4.575], [2.144, 6.67, 6.514]], "Zn": [[0.699, 6.925, 1.442], [7.256, 4.304, 6.823], [3.218, 8.291, 7.262], [1.69, 2.767, 7.402], [8.981, 4.53, 1.474], [4.941, 0.413, 7.756], [5.09, 10.578, 1.365], [1.544, 0.031, 7.169], [1.005, 8.34, 9.175], [0.282, 6.02, 6.747], [10.317, 1.796, 1.956], [9.777, 8.834, 6.63], [1.607, 1.208, 4.467], [3.16, 0.362, 9.937]], "Zr": [[7.77, 0.67, 6.784], [9.068, 6.501, 9.363], [4.655, 2.985, 5.395], [6.648, 9.033, 9.961], [6.651, 8.044, 6.81], [1.703, 9.722, 1.664], [1.684, 4.017, 10.377], [8.852, 5.95, 4.163], [9.122, 9.047, 1.502], [4.68, 3.518, 1.829], [4.034, 10.143, 4.727], [3.602, 6.832, 10.658], [7.045, 9.01, 3.911], [3.945, 6.374, 3.629], [9.679, 3.581, 8.744], [7.202, 1.513, 3.252], [3.704, 5.534, 7.046], [10.139, 0.265, 9.641], [4.761, 3.246, 9.177], [1.234, 8.104, 4.537], [9.87, 2.979, 5.466], [6.615, 6.811, 1.635], [1.139, 4.388, 3.007], [7.342, 2.587, 0.063]]}}, "structure_relaxed_by_dft": {"cubic_cell_side_angstrom": 10.688, "positions_angstrom": {"O": [[0.924, 9.258, 6.133], [2.077, 10.115, 3.657], [2.081, 5.608, 0.848], [5.415, 4.046, 7.324], [5.576, 7.233, 10.488], [3.438, 3.024, 0.264], [10.665, 0.14, 1.103], [4.97, 10.126, 10.048], [8.526, 9.947, 10.388], [8.434, 4.394, 10.329], [8.379, 1.495, 4.905], [8.283, 10.42, 2.858], [0.237, 8.404, 0.272], [10.32, 7.511, 8.079], [2.923, 8.092, 1.364], [9.446, 10.58, 7.824], [1.876, 6.305, 3.537], [2.979, 3.684, 6.425], [3.151, 3.932, 3.137], [3.476, 10.133, 6.778], [6.557, 9.989, 7.919], [3.133, 0.297, 1.179], [8.199, 4.256, 5.161], [5.632, 10.628, 3.395], [3.483, 1.442, 4.785], [5.83, 4.007, 0.092], [0.113, 5.189, 9.559], [3.593, 1.69, 8.537], [8.459, 2.516, 1.972], [4.716, 5.645, 1.79], [0.352, 2.393, 3.669], [0.21, 8.547, 2.784], [10.227, 5.667, 2.324], [7.518, 5.26, 2.541], [0.732, 1.525, 6.216], [5.717, 2.963, 3.631], [6.707, 9.04, 1.367], [0.798, 2.505, 9.149], [6.386, 2.009, 9.105], [2.823, 7.777, 9.126], [7.403, 6.982, 5.303], [8.128, 9.505, 5.732], [4.904, 7.161, 7.328], [8.304, 7.714, 2.943], [0.587, 3.373, 1.231], [1.405, 10.341, 9.124], [5.859, 1.482, 6.198], [10.186, 7.147, 5.264], [10.584, 4.672, 4.572], [5.98, 1.715, 1.382], [5.594, 7.59, 3.227], [3.379, 4.961, 9.095], [7.592, 7.746, 8.575], [8.473, 5.215, 7.939], [8.631, 2.519, 7.235], [5.635, 9.177, 5.468], [8.337, 7.276, 0.41], [9.101, 1.947, 9.927], [4.563, 5.256, 5.123], [0.101, 4.088, 7.033], [3.34, 8.149, 4.586], [2.139, 6.672, 6.497]], "Zn": [[0.73, 6.917, 1.465], [7.242, 4.275, 6.802], [3.222, 8.291, 7.255], [1.7, 2.744, 7.409], [8.992, 4.52, 1.463], [4.943, 0.419, 7.784], [5.1, 10.546, 1.356], [1.559, 0.038, 7.173], [1.008, 8.313, 9.157], [0.28, 6.011, 6.744], [10.299, 1.796, 1.958], [9.77, 8.835, 6.632], [1.585, 1.172, 4.465], [3.157, 0.368, 9.924]], "Zr": [[7.767, 0.662, 6.767], [9.046, 6.486, 9.354], [4.64, 2.978, 5.39], [6.655, 9.032, 9.944], [6.648, 8.026, 6.797], [1.7, 9.702, 1.653], [1.676, 4.003, 10.35], [8.834, 5.94, 4.154], [9.119, 9.041, 1.51], [4.674, 3.516, 1.833], [4.035, 10.135, 4.733], [3.606, 6.801, 10.646], [7.028, 8.992, 3.9], [3.93, 6.376, 3.619], [9.647, 3.577, 8.725], [7.192, 1.509, 3.252], [3.691, 5.527, 7.033], [10.148, 0.291, 9.636], [4.753, 3.242, 9.171], [1.227, 8.097, 4.539], [9.871, 2.973, 5.453], [6.604, 6.807, 1.627], [1.135, 4.383, 3.002], [7.327, 2.588, 0.068]]}}, "run_times": ["melt and quench on the learned potential PET-MAD-S 1.6 (with VASP's single points, to correct its pressure), 6 runs (100 atoms): 4,101 to 4,735 s each on 4 vCPUs (Intel Xeon).", "r²SCAN+rVV10 relaxation in VASP, 6 runs (100 atoms): 552 to 2,035 s each on 16 vCPUs (AMD EPYC, Intel Xeon).", "r²SCAN response to a field in VASP, 4 runs (100 atoms): 1,118 to 2,393 s each on 16 vCPUs (AMD EPYC, Intel Xeon).", "r²SCAN+rVV10 force constants in VASP, 4 runs (100 atoms): 985 to 1,940 s each on 16 vCPUs (AMD EPYC, Intel Xeon).", "r²SCAN+rVV10 elastic constants in VASP, 6 runs (100 atoms): 1,798 to 3,273 s each on 16 vCPUs (AMD EPYC, Intel Xeon).", "HSE06 levels in VASP, 4 runs (100 atoms): 327 to 381 s each on 16 vCPUs (AMD EPYC).", "r²SCAN optical spectrum in VASP, 4 runs (100 atoms): 673 to 1,291 s each on 16 vCPUs (AMD EPYC, Intel Xeon)."]}